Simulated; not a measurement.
{"formula": "KMg6(P3O10)(P2O7)2", "space_group": "P2_1/m", "property": "refractive index and optical absorption", "method": {"name": "r²SCAN by independent particles, moved to HSE06's gap, without excitons, local fields, phonons or spin–orbit coupling", "program": "dft", "known_error": "In our tests on 54 crystals with direct gaps over 1.2 eV, it missed the refractive index measured below the gap by 3% on average, while Abbe numbers were about a quarter too high, and absorption near the edge was often only half the measured."}, "notes": ["The onsets share the error of HSE06's gap. In our tests on 19 crystals other than halides to which it gave over 6 eV, HSE06 missed the measured gap, mostly an edge of absorption, by 0.65 eV on average, and was usually too narrow.", "The remaining notes are on the crystal's structure and ground state.", "The gap in r²SCAN is typically 20 to 30% too narrow, by our tests."], "structure": {"cell": {"a": 5.273, "b": 26.399, "c": 6.376, "beta": 107.36}, "sites": [["K", "2e", 0.2442, 0.25, 0.1244], ["Mg", "4f", 0.2881, 0.5503, 0.8106], ["Mg", "4f", 0.3089, 0.0963, 0.4062], ["Mg", "4f", 0.361, 0.6832, 0.2353], ["P", "2e", 0.0626, 0.25, 0.5901], ["P", "4f", 0.2019, 0.1093, 0.8706], ["P", "4f", 0.1986, 0.5251, 0.2969], ["P", "4f", 0.2315, 0.6675, 0.7028], ["O", "2e", 0.3539, 0.25, 0.7133], ["O", "2e", 0.864, 0.25, 0.7183], ["O", "4f", 0.0081, 0.6477, 0.1332], ["O", "4f", 0.0186, 0.2032, 0.4318], ["O", "4f", 0.073, 0.0566, 0.7707], ["O", "4f", 0.086, 0.6183, 0.709], ["O", "4f", 0.0962, 0.0276, 0.3261], ["O", "4f", 0.3312, 0.5274, 0.1175], ["O", "4f", 0.3461, 0.6935, 0.9198], ["O", "4f", 0.3698, 0.124, 0.7211], ["O", "4f", 0.3677, 0.5481, 0.5134], ["O", "4f", 0.3744, 0.0954, 0.1019], ["O", "4f", 0.4231, 0.6662, 0.5652]], "relaxed_in": "r²SCAN", "starting_structure": "a calculated one from the Materials Project"}, "values": {"refractive_index_at_long_wavelengths": 1.6, "electronic_permittivity": 2.56, "refractive_index_at_589_nm": 1.61, "birefringence_at_long_wavelengths": 0.009, "birefringence_at_589_nm": 0.01, "abbe_number": 89, "onset_of_direct_absorption_at_1_per_μm_eV": 7.95, "onset_above_band_gap_eV": 0.62, "onset_of_direct_absorption_at_10_per_μm_eV": 9.28, "direct_absorption_at_589_nm_per_μm": 0, "efficiency_of_an_ideal_solar_cell_0.5_μm_thick_by_direct_absorption_percent": 0.0}, "ground_state": {"method": "r²SCAN", "program": "dft", "energy_above_hull_meV_per_atom": 0, "magnetic_order": "none"}, "notes_on_the_results": {"notes": ["Every transition is moved up by 1.15 eV, which makes the least direct gap 7.41 eV, as in HSE06. The band gap in HSE06 is 7.33 eV, and without phonons nothing is absorbed between the two.", "The transition across r²SCAN's least direct gap, at Γ, is weak: its Kane energy 2|p|²/m is 0.01 eV, as a mean over polarisations. That is summed over the 3 transitions within about 0.03 eV of the lowest. The first transition at that point whose mean Kane energy is 1 eV or more lies 1.10 eV higher.", "Direct absorption that is under 1 per μm, but can still matter in a thick piece, begins at the least direct gap of 7.41 eV.", "Some polarisation reaches 1 per μm at 7.81 eV, and at 8.47 eV all of them do, a spread of 0.66 eV. The first polarisation lies at 33° from a and the last at 39° from a, 73° apart.", "Up to 14 eV, the mean ε₂, smoothed by 0.1 eV, has a peak of 3.7 at 12.0 eV."]}, "run_times": {"this_property": ["HSE06 single point with band energies (76 atoms, 10 k-points, bands at 6 k-points): 1.7 min on 32 vCPUs (Intel Xeon).", "r²SCAN single point with independent-particle optics (76 atoms, 24 k-points, 12-point k-mesh for the optics, 456 bands, k·p interpolation between the k-points): 3.2 min on 16 vCPUs (Intel Xeon).", "r²SCAN single point with independent-particle optics (76 atoms, 24 k-points, 1 k-point for the optics, 139 empty bands): 39 s on 16 vCPUs (AMD EPYC).", "Together these used 1.9 vCPU-hours."]}}